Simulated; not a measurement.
{"formula": "Ca3Am2Sb3O14", "space_group": "C2/m", "property": "magnetic ground state among collinear orders", "method": {"name": "r²SCAN", "program": "dft", "known_error": "On compounds of Ce, Yb and the actinides in our tests, it told rightly whether a magnet has a net moment or is an antiferromagnet in 29 of 41, and gave moments to 30 of 43 that have no magnetic order."}, "notes": ["The moments are spins alone, and a site's is that within a sphere whose radius is about 0.4 of its atom's shortest bond.", "A label such as O1 counts that element's sites, in the structure's order.", "The values with spin–orbit coupling rest on a further run, with no atom moved and the spins started along c. All the others leave it out.", "The polarisation is averaged over about 0.1 eV.", "Nearly all the compounds of Am from which the hull is built are copies of like elements' compounds, so a missing competing phase is likelier than usual.", "A partly filled 5f shell has several states in r²SCAN, and a calculation can end in one that is up to 0.1 eV per atom above the lowest, with another gap and another ranking of the magnetic orders. In our tests against measurement, r²SCAN bound trivalent americium too weakly, by about 0.8 eV for each Am atom, and tetravalent by 0.4. So it can make americium divalent where it really isn't.", "The moments on americium are the spins alone, without the orbital moment, which opposes the spin and is usually as large or larger. The real moments on americium, and their order, may be quite different, or they may vanish.", "r²SCAN can give a metal moments that are too large, or that the real one lacks, and can choose the wrong order."], "caution": "Some of these results are doubtful; see the notes after them.", "values": {"magnetic_order": "ferromagnetic", "kind_of_order_is_decided_in_this_method": false, "net_moment_μB_per_formula_unit": 11.0, "magnetisation_T": 0.44, "site_moments_μB": {"Am": 5.03, "O1": -0.1, "O3": -0.04}, "spin_polarisation_at_fermi_level_percent": 100, "whole_band_gap_of_the_insulating_spin_eV": 3.33, "with_spin_orbit": {"sizes_of_spin_moments_μB": {"Am": 4.83}, "net_spin_moment_μB_per_formula_unit": 10.67}, "without_it_on_the_same_k_points": {"sizes_of_spin_moments_μB": {"Am": 5.03}, "net_spin_moment_μB_per_formula_unit": 11.0}, "list_of_orders": [{"order": "parallel spins", "energy_meV_per_magnetic_atom": 0}, {"order": "spins opposed in none of the Am–Am pairs at 3.71 Å, none at 6.41 Å, all at 6.49 Å and all at 7.37 Å", "energy_meV_per_magnetic_atom": 1.6}, {"order": "spins opposed in none of the Am–Am pairs at 3.71 Å, all at 6.41 Å, none at 6.49 Å and all at 7.37 Å", "energy_meV_per_magnetic_atom": 2.4}, {"order": "spins opposed in none of the Am–Am pairs at 3.71 Å, all at 6.41 Å, all at 6.49 Å and none at 7.37 Å", "energy_meV_per_magnetic_atom": 2.9}, {"order": "spins opposed in all of the Am–Am pairs at 3.71 Å, all at 6.41 Å, all at 6.49 Å and none at 7.37 Å", "energy_meV_per_magnetic_atom": 59}]}, "structure": {"cell": {"a": 12.81, "b": 7.43, "c": 7.367, "beta": 124.32}, "sites": [["Ca", "2a", 0, 0, 0], ["Ca", "2b", 0, 0.5, 0], ["Ca", "2c", 0, 0, 0.5], ["Am", "4f", 0.25, 0.25, 0.5], ["Sb", "2d", 0, 0.5, 0.5], ["Sb", "4e", 0.25, 0.25, 0], ["O", "4i", 0.1333, 0, 0.392], ["O", "4i", 0.1852, 0, 0.9097], ["O", "4i", 0.3997, 0, 0.6261], ["O", "8j", 0.112, 0.2986, 0.6839], ["O", "8j", 0.1404, 0.267, 0.1046]], "relaxed_in": "r²SCAN", "starting_structure": "a guess, made by putting other elements into another crystal's structure, with its cell estimated from like compounds, by learned potentials and a fit to DFT's volumes"}, "ground_state": {"method": "r²SCAN", "program": "dft", "energy_above_hull_meV_per_atom": 0}, "notes_on_the_results": {"notes": ["By their coarse meshes of k-points, the list's energies can be several meV off.", "The magnetic order is undecided, since the lowest states are too close to rank with confidence. One of them has opposed spins and no net moment, and the values are for another.", "This is the lowest state found from 11 collinear starts. The list's distances and energies, per Am, are from rougher runs with fewer k-points, on the structure relaxed from parallel spins. With the full k-points, and relaxed only where that promised a gain, the best other state lies 1.5 meV per Am higher. The list leaves out further states, from +26 up.", "The ground state's Fermi level lies about 0.2 eV above a gap of about 0.3 eV, with 1 electron between them for every 22 atoms, and about 0.3 eV below a gap of about 0.4 eV, with 1 hole between them for every 22 atoms. It is a half-metal, with its gap in the minority spin. r²SCAN puts the filled 5f levels of americium too high and the empty ones too low, which can close a gap, and then makes its magnetic order and spin polarisation unreliable. Such salts are usually insulators, so the real crystal may well have a gap."]}}